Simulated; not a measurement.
{"formula": "C22H32Na2O16", "space_group": "P-1", "property": "band gap under pressure", "method": {"name": "r²SCAN+rVV10, from cells of slightly less and more volume with the shape and atoms relaxed, at 0 K", "program": "dft", "known_error": "In our tests of r²SCAN on nine mostly stiff crystals without moments, the gap's dE/d ln V was on average 1.0 eV from the measured one and its dE/dP 7 meV per GPa, though a soft crystal's error per GPa can be many times that."}, "notes": ["Its molecules, chains or layers are only weakly bound to one another, so the modulus, and any slope per GPa, is rough.", "The remaining notes are on the crystal's structure and ground state.", "The gap in r²SCAN+rVV10 is typically 20 to 30% too narrow, by our tests."], "caution": "Some of these results are doubtful; see the notes after them.", "structure": {"cell": {"a": 5.999, "b": 8.527, "c": 13.555, "alpha": 105.92, "beta": 100.03, "gamma": 91.2}, "sites": [["Na", "1a", 0, 0, 0], ["Na", "1d", 0.5, 0, 0], ["H", "2i", 0.0122, 0.6561, 0.3223], ["H", "2i", 0.0632, 0.437, 0.885], ["H", "2i", 0.1565, 0.7703, 0.8169], ["H", "2i", 0.1988, 0.7099, 0.9131], ["H", "2i", 0.2382, 0.5922, 0.0486], ["H", "2i", 0.2676, 0.8955, 0.7061], ["H", "2i", 0.2201, 0.3704, 0.5725], ["H", "2i", 0.3179, 0.1937, 0.7256], ["H", "2i", 0.2685, 0.305, 0.9767], ["H", "2i", 0.2709, 0.8608, 0.1429], ["H", "2i", 0.3172, 0.0543, 0.1883], ["H", "2i", 0.3023, 0.475, 0.8551], ["H", "2i", 0.3102, 0.2673, 0.0857], ["H", "2i", 0.3344, 0.6033, 0.1651], ["H", "2i", 0.3912, 0.8025, 0.3942], ["H", "2i", 0.4406, 0.1006, 0.4181], ["C", "2i", 0.0334, 0.787, 0.3332], ["C", "2i", 0.0891, 0.121, 0.3573], ["C", "2i", 0.1248, 0.9625, 0.6836], ["C", "2i", 0.1165, 0.2957, 0.3633], ["C", "2i", 0.1527, 0.1285, 0.6948], ["C", "2i", 0.2466, 0.8694, 0.3741], ["C", "2i", 0.2744, 0.0363, 0.3873], ["C", "2i", 0.322, 0.3955, 0.4326], ["C", "2i", 0.3433, 0.4256, 0.5401], ["C", "2i", 0.4664, 0.4306, 0.276], ["C", "2i", 0.481, 0.469, 0.3919], ["O", "2i", 0.0294, 0.6375, 0.6827], ["O", "2i", 0.1957, 0.8108, 0.8927], ["O", "2i", 0.2204, 0.4839, 0.9134], ["O", "2i", 0.2146, 0.6423, 0.1197], ["O", "2i", 0.2661, 0.2176, 0.0097], ["O", "2i", 0.2989, 0.9629, 0.126], ["O", "2i", 0.3759, 0.2939, 0.2209], ["O", "2i", 0.4556, 0.4588, 0.7576]], "relaxed_in": "r²SCAN+rVV10", "starting_structure": "a measured one from the Crystallography Open Database"}, "values": {"gap_slope_with_pressure_meV_per_GPa": -69.4, "gap_slope_with_log_volume_eV": 1.31, "least_direct_gap_slope_with_log_volume_eV": 0.99, "hydrostatic_bulk_modulus_GPa": 18.9}, "ground_state": {"method": "r²SCAN+rVV10", "program": "dft", "energy_above_hull_meV_per_atom": 117, "band_gap_eV": 3.17, "magnetic_order": "none"}, "notes_on_the_results": {"notes": ["With 2% less and more volume (steps of 0.02 in ln V), and the shape and atoms relaxed, the pressure changes by +0.40 and −0.35 GPa, which is a bulk modulus of 18.9 GPa. Each 1% of volume changes a by 0.69%, b by 0.20% and c by 0.08%, and the angles too.", "The r²SCAN+rVV10 gap changes by −29 meV when squeezed and by +24 meV when stretched, so dE/d ln V is 1.31 eV and dE/dP is −69.4 meV per GPa.", "The least direct gap changes by −22 meV when squeezed and by +17 meV when stretched, so its dE/d ln V is 0.99 eV and its dE/dP is −52.6 meV per GPa.", "A slope of under 1 eV in the volume is within the method's error, so even its sign is unsure.", "The remaining notes are on the crystal's structure and ground state.", "Its volume ends 7% smaller than in the measured structure from which it began. The calculation leaves out thermal and zero-point expansion."]}, "run_times": {"this_property": ["r²SCAN+rVV10 relaxation in a fixed cell, 11 runs (72 atoms, 80 k-points): from 40 s (1 step) to 2.4 min (9 steps) on 16 vCPUs (AMD EPYC), summing to 16 min.", "r²SCAN+rVV10 single point with band energies, 3 runs (72 atoms, 20 k-points, bands at 45 k-points): 19 to 26 s each on 16 vCPUs (AMD EPYC), summing to 69 s.", "Together these used 4.6 vCPU-hours."]}}